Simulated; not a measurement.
{"formula": "CaGa2As2", "space_group": "P6_3/mmc", "property": "point defect", "of": {"defect": "N on As's site"}, "method": {"name": "HSE06 supercell at one k-point, with the atoms held where r²SCAN left them after a search in PBEsol, and corrected for its size", "program": "VASP 6.6.1, with our DFT code for the band gap and the permittivities, and pydefect 0.10.1 for the correction"}, "notes": ["Charges from +2 to −2 were calculated, in a supercell of 70 atoms whose images lie 10.5 Å apart. There, at one mean-value k-point, away from Γ, VASP relaxed 19 defect structures with PBEsol, and then, with r²SCAN, the best at each charge that the defect held. A relaxation stops, often at its first step in the second functional, once it is predicted to gain under 4 meV more in the first or 8 meV in the second, and that gain is counted. One that runs out of steps may have up to 50 meV left. The size correction (after Kumagai and Oba) uses a static permittivity of 16 to 20 by axis, from our DFT code's perturbation theory with r²SCAN. That functional gives this crystal a direct gap of only 0.44 eV, so the permittivity is a rough one, from a coarse k-mesh that avoids the points of high symmetry.", "An electron that might trap itself beside it wasn't sought. Only the nearest neighbours are listed, so longer bonds may be left out."], "caution": "The crystal's structure or ground state is in some doubt; see the notes after the results.", "structure": {"cell": {"a": 3.975, "c": 16.729}, "sites": [["Ca", "2a", 0, 0, 0], ["Ga", "4f", "1/3", "2/3", 0.1769], ["As", "4f", "1/3", "2/3", 0.6153]], "relaxed_in": "r²SCAN", "starting_structure": "a guess, made by putting other elements into another crystal's structure, and relaxing or resizing it with learned potentials"}, "values": {"host_band_gap_eV": 0.48, "stable_charges": [0], "transition_levels": []}, "ground_state": {"method": "r²SCAN", "program": "our DFT code", "energy_above_hull_meV_per_atom": 0, "magnetic_order": "none"}, "notes_on_the_results": {"notes": ["VASP then ran HSE06 on two of the defect's structures and on the perfect cell, with the atoms held. Those are the states that were stable in r²SCAN or might become so, and the hybrid hasn't tested any other charge. The valence-band top is the perfect cell's highest level, moved by r²SCAN's step from its k-point to the true top, and the gap of 0.5 eV is HSE06's by our DFT code.", "The defect is neutral at every Fermi level, with no level found in the gap. No positive state was found to be stable in the gap. No negative state was found to be stable in the gap (though the crossing (0/−2) lies only 0.02 eV inside the conduction band).", "Counting from the valence-band top, the study from r²SCAN's energies, in the same gap, has (0/−2) unsettled at 0.36 eV.", "At a charge of 0, it has 3 Ga at 2.12 Å and 3 Ca at 2.81 Å, where As had 3 Ga at 2.52 Å and 3 Ca at 3.00 Å.", "The remaining notes are on the crystal's structure and ground state.", "In r²SCAN, a gap as narrow as this crystal's is often half the real one, or less."], "on_the_method": {"known_error": "This sort of defect wasn't checked systematically, but donors' levels deeper than 0.1 eV were 0.3 eV from measured ones on average, and anion vacancies' 0.5 eV."}}, "run_times": {"this_property": ["Our DFT code, r²SCAN single point (10 atoms, 72 k-points): 11 s on 4 vCPUs (Intel Xeon).", "Our DFT code, HSE06 single point with band energies, 2 runs (10 atoms, 98 k-points): 47 s (bands at 1 k-point) and 58 s (bands at 3 k-points) on 16 vCPUs (AMD EPYC).", "Our DFT code, r²SCAN single point with band energies (10 atoms, 128 k-points, bands at 4 k-points): 11 s on 4 vCPUs (Intel Xeon).", "Our DFT code, r²SCAN DFPT permittivity and Born charges with their ground state (10 atoms, 72 k-points): 87 s on 16 vCPUs (AMD EPYC).", "Our DFT code, r²SCAN DFPT Γ-point phonons with their ground state (10 atoms, 72 k-points): 12 min on 16 vCPUs (Intel Xeon).", "pydefect, finite-size charge corrections, 18 runs: 2 to 4 s each on 4 vCPUs, summing to 49 s.", "Its runs, timed or not, include those on the perfect crystal, and the semilocal search for the defect's structures."]}}